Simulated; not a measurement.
{"material": "amorphous SiO₂/largely crystalline HfO₂ with an oxide layer of 50% La and 50% Lu", "family": "dipole layers between amorphous silica and largely crystalline hafnia", "design": {"dopant": "La", "codopant": "Lu", "share": 50}, "added_cations_1e14_per_cm2": {"La": 3.63, "Lu": 3.63}, "method": "Learned potentials made this structure. NEP89 quenched the two films, and PET-MAD relaxed them, and then, with every mass set to 25 u, melted the middle of the stack at 5000 K, held it at 3200 K for 4.5 ps, cooled it to 1400 K in 9 ps and then to 100 K, and relaxed it. r²SCAN at 500 eV (PAW, Γ point, dipole correction) then relaxed it for up to 12 steps, towards 0.12 eV/Å. Atoms tagged 0 stayed where the potentials put them, and those tagged 2 moved as one body. The undoped stacks' and crystalline oxides' values were calculated beforehand in the DFT code, with the same PAW files. A threshold shift is the vacuum step of a blank, which is the same stack with a layer of HfO₂, less this stack's.", "check_against_measurements": "This method missed its check: for six elements, differences between mean shifts were 0.32 V off, where 0.25 was allowed and predicting no change gives 0.44. That supports a large change's direction, and not its size. The other quantities are unchecked. No measured shift was compared for Lu.", "limits": "There is no silicon channel, gate metal or fixed charge, and the layer was put at the interface by hand. The potentials have no explicit long-range electrostatics. PET-MAD's energies favour large dipoles more than r²SCAN's do, so it probably exaggerates differences between layers. The slab's free faces can set its gap. The melt's height is fixed by an assumed volume for each oxide, which the added thickness mostly repeats.", "note": "This is one small glass. Its step scatters from glass to glass by 0.6 to 1.2 V, depending on the layer, so only the mean of many is a prediction. A state's shares are as the DFT code divides it among the atoms, and another division would give other shares.", "zero_of_the_shifts": "The blank only adds HfO₂ to HfO₂, which should shift nothing, yet its vacuum step lies 0.26 ± 0.05 V from that of the stack with no layer, for an unknown cause. So the zero of these shifts is unsure by about that much, and those from the blank were mostly more negative than the measured ones.", "threshold_shift_of_all_cells_V": {"mean": -0.413, "standard_error": 0.068, "cells": 128, "mean_from_the_stack_with_no_layer": -0.148}, "r2SCAN": {"vacuum_step_hafnia_less_silica_eV": -2.219, "slab_gap_eV": 3.503, "highest_filled_state_shares": {"O": 0.87, "Si": 0.03, "Hf": 0.0, "Lu": 0.09, "La": 0.01}, "lowest_empty_state_shares": {"O": 0.39, "Si": 0.0, "Hf": 0.61, "Lu": 0.0, "La": 0.0}, "threshold_shift_V": 0.323, "largest_force_left_eV_per_angstrom": 0.101, "dopants": {"La": {"effective_coordination_number": 5.85, "oxygen_bond_angstrom": 2.45, "share_of_its_oxygens_on_Si": 0.64, "share_of_its_oxygens_on_Hf": 0.41}, "Lu": {"effective_coordination_number": 5.32, "oxygen_bond_angstrom": 2.181, "share_of_its_oxygens_on_Si": 0.45, "share_of_its_oxygens_on_Hf": 0.55}}, "Si_O_Si_bridges": 40, "oxygens_on_one_Si": 16, "O_O_bonds": 0}, "structure_from_the_learned_potentials": {"cell_angstrom": [10.5, 10.5, 29.0], "elements": "O O O O Si Si O Si Si Si Si O O Si O O O O Si O O O Si O O O Si Si O Si Si Si Si O O O O Si O O O Si O Si O O O O Si O O O O O O Si Si O Si O O O O O Si O O O O Si O O Hf O O O O O O O O O O O O O O Hf O Hf O Hf O O Hf O O O O O Hf Hf O Hf O O O O O Hf O Hf Hf Hf O Hf O Hf O Hf O O O O O O Hf Hf Hf O Hf O O O Hf Hf Hf O O O O Hf Hf O O Lu O O La O La La O O O O O Lu La Lu O Lu O O", "tags": "11100110101111110100100100100100010101110111101110000011010011101010010111211112112221122211221212112121222222211222121212121112221211212112111211111111111111111111", "positions_angstrom": [[0.664, 1.687, 12.082], [0.278, 6.241, 13.621], [2.685, 6.74, 12.931], [1.158, 9.436, 7.183], [10.282, 9.322, 7.989], [7.585, 7.302, 11.476], [5.735, 0.136, 12.818], [3.871, 9.848, 6.497], [2.011, 1.801, 11.277], [7.702, 5.45, 6.448], [3.799, 0.24, 9.39], [8.032, 2.727, 16.358], [1.22, 5.389, 11.137], [0.797, 5.232, 14.915], [6.789, 6.18, 10.607], [5.565, 2.851, 10.895], [6.388, 6.367, 6.249], [4.891, 7.689, 13.351], [8.786, 3.986, 8.841], [4.925, 8.612, 6.327], [10.298, 4.411, 9.209], [4.45, 1.598, 8.818], [5.206, 7.167, 7.01], [9.636, 9.631, 12.202], [5.641, 7.363, 8.575], [8.546, 9.056, 5.409], [9.373, 3.637, 16.526], [4.771, 2.083, 7.305], [7.656, 3.997, 5.714], [1.299, 4.453, 9.807], [1.164, 9.407, 5.571], [3.706, 4.853, 7.905], [9.131, 0.048, 5.812], [4.856, 4.957, 9.065], [3.899, 6.18, 6.97], [7.272, 2.596, 12.726], [9.299, 10.493, 7.442], [7.1, 2.466, 11.078], [6.889, 8.759, 11.289], [0.977, 7.954, 11.568], [9.624, 7.906, 7.528], [10.115, 8.665, 11.001], [7.687, 6.83, 12.99], [10.16, 9.793, 13.767], [4.83, 10.044, 10.451], [0.422, 7.996, 5.163], [2.48, 0.501, 10.326], [4.308, 6.793, 10.908], [5.405, 6.303, 9.794], [3.931, 3.467, 7.073], [6.352, 2.299, 7.173], [4.395, 0.877, 6.262], [0.125, 0.099, 5.105], [2.744, 9.601, 5.312], [1.281, 9.843, 13.828], [4.258, 6.434, 12.525], [9.46, 7.758, 5.893], [10.432, 9.392, 9.592], [7.792, 2.586, 6.519], [8.871, 6.288, 5.672], [8.098, 3.386, 10.177], [7.261, 0.844, 10.722], [1.316, 5.947, 16.228], [8.246, 1.367, 5.53], [6.24, 10.228, 11.322], [8.867, 2.793, 7.73], [3.168, 1.768, 12.488], [2.251, 5.004, 8.604], [7.91, 5.144, 8.054], [1.233, 6.508, 12.281], [3.472, 9.816, 8.085], [2.003, 3.068, 10.257], [4.5, 0.676, 16.308], [3.243, 7.9, 18.213], [1.503, 9.536, 23.892], [3.487, 4.235, 18.084], [0.95, 4.028, 18.898], [4.384, 5.466, 15.68], [5.876, 7.723, 18.06], [6.746, 6.038, 23.895], [3.231, 9.547, 20.278], [5.773, 5.997, 19.789], [1.818, 7.786, 22.075], [9.561, 9.541, 23.842], [9.558, 6.045, 23.849], [0.448, 9.494, 20.253], [5.384, 2.238, 15.119], [5.598, 0.788, 23.463], [4.348, 4.296, 21.882], [8.19, 6.042, 22.373], [5.704, 9.682, 19.643], [4.557, 7.747, 19.712], [4.348, 0.789, 21.877], [7.074, 4.29, 22.079], [7.208, 6.155, 18.221], [7.073, 0.79, 22.079], [3.284, 6.02, 20.19], [4.304, 6.048, 23.84], [8.406, 6.033, 20.085], [0.454, 6.199, 19.999], [5.602, 4.29, 23.466], [4.583, 0.934, 19.736], [7.072, 7.79, 22.081], [4.625, 4.322, 19.778], [1.821, 0.788, 22.075], [9.6, 0.79, 21.889], [9.56, 2.54, 23.844], [6.747, 9.54, 23.895], [1.819, 4.292, 22.069], [2.936, 9.538, 22.359], [4.305, 9.541, 23.832], [9.66, 0.598, 19.793], [1.87, 9.501, 18.768], [0.356, 0.788, 23.47], [9.599, 4.292, 21.89], [5.598, 7.789, 23.467], [4.704, 4.968, 12.873], [0.356, 4.289, 23.47], [8.421, 7.877, 18.2], [0.353, 7.787, 23.473], [0.661, 8.019, 18.2], [1.502, 6.035, 23.893], [8.401, 9.51, 20.202], [1.503, 2.542, 23.886], [8.836, 4.414, 17.968], [3.23, 2.469, 20.131], [7.286, 2.574, 18.439], [2.939, 6.04, 22.362], [8.188, 9.54, 22.371], [4.305, 2.541, 23.831], [9.862, 4.521, 19.846], [6.747, 2.54, 23.89], [7.213, 6.427, 16.201], [3.343, 0.409, 18.062], [8.19, 2.54, 22.369], [9.812, 7.831, 19.741], [2.937, 2.541, 22.357], [5.598, 1.55, 17.895], [8.772, 2.577, 20.055], [9.601, 7.787, 21.889], [5.911, 2.631, 20.052], [4.649, 3.797, 16.45], [7.119, 9.452, 18.238], [4.348, 7.788, 21.879], [8.217, 0.717, 18.303], [8.697, 6.796, 14.726], [0.71, 0.757, 18.528], [3.812, 9.776, 15.129], [3.377, 9.542, 12.836], [0.23, 2.795, 16.582], [1.258, 1.894, 14.33], [7.446, 1.07, 14.465], [9.363, 8.742, 14.693], [6.274, 9.939, 16.421], [9.661, 4.777, 15.34], [1.641, 4.104, 14.221], [9.668, 0.764, 14.304], [4.961, 2.942, 12.835], [5.06, 7.615, 15.707], [1.883, 6.085, 18.3], [9.061, 7.458, 10.79], [1.948, 2.451, 18.028], [6.111, 4.255, 17.915], [3.142, 2.302, 16.216]]}, "structure_after_r2SCAN": {"cell_angstrom": [10.5, 10.5, 29.0], "elements": "O O O O Si Si O Si Si Si Si O O Si O O O O Si O O O Si O O O Si Si O Si Si Si Si O O O O Si O O O Si O Si O O O O Si O O O O O O Si Si O Si O O O O O Si O O O O Si O O Hf O O O O O O O O O O O O O O Hf O Hf O Hf O O Hf O O O O O Hf Hf O Hf O O O O O Hf O Hf Hf Hf O Hf O Hf O Hf O O O O O O Hf Hf Hf O Hf O O O Hf Hf Hf O O O O Hf Hf O O Lu O O La O La La O O O O O Lu La Lu O Lu O O", "tags": "11100110101111110100100100100100010101110111101110000011010011101010010111211112112221122211221212112121222222211222121212121112221211212112111211111111111111111111", "positions_angstrom": [[0.674, 1.653, 11.994], [0.299, 6.366, 13.498], [2.741, 6.741, 12.868], [1.158, 9.436, 7.183], [10.282, 9.322, 7.989], [7.652, 7.286, 11.34], [5.848, 0.067, 12.725], [3.871, 9.848, 6.497], [2.022, 1.791, 11.198], [7.702, 5.45, 6.448], [3.822, 0.231, 9.366], [8.071, 2.83, 16.167], [1.253, 5.377, 11.106], [0.791, 5.302, 14.733], [6.871, 6.13, 10.508], [5.598, 2.837, 10.809], [6.388, 6.367, 6.249], [4.916, 7.746, 13.291], [8.786, 3.986, 8.841], [4.925, 8.612, 6.327], [10.296, 4.422, 9.197], [4.45, 1.598, 8.818], [5.206, 7.167, 7.01], [9.676, 9.596, 12.167], [5.641, 7.363, 8.575], [8.546, 9.056, 5.409], [9.402, 3.741, 16.324], [4.771, 2.083, 7.305], [7.656, 3.997, 5.714], [1.294, 4.447, 9.776], [1.164, 9.407, 5.571], [3.706, 4.853, 7.905], [9.131, 0.048, 5.812], [4.865, 4.942, 9.054], [3.899, 6.18, 6.97], [7.307, 2.563, 12.633], [9.299, 10.493, 7.442], [7.127, 2.432, 10.997], [6.973, 8.735, 11.072], [1.09, 7.99, 11.459], [9.624, 7.906, 7.528], [10.176, 8.654, 10.959], [7.668, 6.881, 12.873], [10.207, 9.805, 13.721], [4.853, 10.02, 10.411], [0.422, 7.996, 5.163], [2.503, 0.466, 10.307], [4.388, 6.795, 10.894], [5.45, 6.278, 9.765], [3.931, 3.467, 7.073], [6.352, 2.299, 7.173], [4.395, 0.877, 6.262], [0.125, 0.099, 5.105], [2.744, 9.601, 5.312], [1.32, 9.813, 13.78], [4.324, 6.451, 12.504], [9.46, 7.758, 5.893], [10.448, 9.432, 9.581], [7.792, 2.586, 6.519], [8.871, 6.288, 5.672], [8.136, 3.387, 10.177], [7.286, 0.828, 10.599], [1.304, 5.982, 16.064], [8.246, 1.367, 5.53], [6.304, 10.187, 11.212], [8.867, 2.793, 7.73], [3.182, 1.787, 12.409], [2.251, 5.004, 8.604], [7.91, 5.144, 8.054], [1.301, 6.545, 12.187], [3.472, 9.816, 8.085], [1.996, 3.047, 10.184], [4.562, 0.88, 16.095], [3.334, 8.065, 17.928], [1.579, 9.707, 23.636], [3.547, 4.396, 17.852], [1.024, 4.173, 18.727], [4.315, 5.715, 15.549], [5.96, 7.902, 17.89], [6.822, 6.209, 23.638], [3.275, 9.696, 20.018], [5.822, 6.156, 19.562], [1.894, 7.957, 21.819], [9.637, 9.712, 23.586], [9.633, 6.216, 23.593], [0.506, 9.658, 19.993], [5.48, 2.396, 14.954], [5.674, 0.959, 23.207], [4.424, 4.466, 21.626], [8.266, 6.212, 22.116], [5.759, 9.858, 19.439], [4.606, 7.92, 19.469], [4.424, 0.959, 21.621], [7.15, 4.461, 21.823], [7.255, 6.308, 18.015], [7.149, 0.96, 21.822], [3.34, 6.197, 19.944], [4.38, 6.219, 23.584], [8.467, 6.205, 19.852], [0.502, 6.365, 19.745], [5.678, 4.461, 23.21], [4.638, 1.102, 19.493], [7.148, 7.961, 21.825], [4.692, 4.479, 19.531], [1.897, 0.959, 21.818], [9.676, 0.96, 21.632], [9.636, 2.71, 23.587], [6.823, 9.711, 23.638], [1.894, 4.463, 21.813], [3.012, 9.708, 22.102], [4.381, 9.712, 23.576], [9.728, 0.768, 19.541], [1.918, 9.676, 18.506], [0.431, 0.959, 23.213], [9.675, 4.463, 21.633], [5.674, 7.96, 23.211], [4.79, 4.988, 12.853], [0.432, 4.46, 23.214], [8.484, 8.037, 17.945], [0.429, 7.958, 23.217], [0.737, 8.176, 17.949], [1.578, 6.205, 23.637], [8.465, 9.676, 19.951], [1.579, 2.712, 23.63], [8.896, 4.556, 17.738], [3.285, 2.634, 19.892], [7.334, 2.714, 18.223], [3.014, 6.21, 22.105], [8.264, 9.711, 22.115], [4.381, 2.711, 23.575], [9.913, 4.682, 19.598], [6.823, 2.71, 23.634], [7.184, 6.529, 16.022], [3.39, 0.596, 17.824], [8.266, 2.71, 22.113], [9.88, 7.995, 19.472], [3.013, 2.712, 22.1], [5.669, 1.671, 17.71], [8.815, 2.741, 19.834], [9.676, 7.957, 21.632], [5.964, 2.794, 19.84], [4.702, 4.027, 16.2], [7.186, 9.615, 18.044], [4.423, 7.959, 21.623], [8.294, 0.875, 18.068], [8.701, 6.861, 14.58], [0.784, 0.938, 18.305], [3.848, 9.983, 14.953], [3.379, 9.549, 12.676], [0.274, 2.926, 16.398], [1.312, 1.942, 14.201], [7.52, 1.046, 14.338], [9.336, 8.824, 14.656], [6.326, 10.1, 16.23], [9.659, 4.856, 15.13], [1.605, 4.173, 14.008], [9.753, 0.802, 14.228], [5.002, 2.958, 12.745], [5.024, 7.851, 15.622], [1.949, 6.232, 18.079], [9.168, 7.41, 10.742], [2.019, 2.632, 17.792], [6.159, 4.399, 17.697], [3.21, 2.504, 15.977]]}, "run_times": ["melt and quench of 2 cells with the learned potential PET-MAD, 64 runs (164 atoms): 2,017 to 5,329 s each on 4 vCPUs (AMD EPYC, Intel Xeon).", "r²SCAN relaxation, 128 runs (164 atoms): 129 to 757 s each on 16 vCPUs (AMD EPYC, Intel Xeon).", "HSE06 single point, 4 runs (164 atoms): 446 to 732 s each on 16 vCPUs (AMD EPYC, Intel Xeon)."]}